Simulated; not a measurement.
{"subject": "Segregation of C as an interstitial to the coincidence interface of tetragonal MoSi2(110) with bcc Ta(110)", "series": ["Guests as interstitials at the coincidence interface of tetragonal MoSi2(110) with bcc Ta(110), in which the guest changes", "C as an interstitial at the interfaces of MoSi2 (C11b), in which the other material or the faces that meet changes"], "method": "Plane-wave PAW r²SCAN, at a cutoff of 450 eV, with no spin–orbit coupling, zero-point energy or entropy. The periodic cell has 164 sites and one guest for every 1.06 nm² of the interface, 9.1 Å from its images. Its size is fixed, and its second interface, whose atoms are held, is 13.6 Å away across the MoSi2. The learned potential PET-MAD proposed forms at the interface from 66 starts. r²SCAN relaxed 6 of those forms, mostly the likeliest to be lowest. The perfect crystal, in a cell of 81 sites, was searched likewise. Throughout, the perfect crystal included, the guest is an added atom. It may prefer another sort of site, which isn't compared here. A guest beside a vacancy wasn't tried, and a large one may lie lower there. Nor was it tried on the sites of the Ta or inside that, where it may lie lower. Relaxations ran to 0.015 eV/Å, looser than the program's default, on 4 k-points with a Gaussian smearing of 0.25 eV. Each energy is a single point on 22 k-points, at a smearing of 0.15 eV, with a search for lower electronic states, extrapolated to no smearing. In those the program solves a few k-points and interpolates to the rest, which isn't its default, and the search's trials take a coarser mesh. The other cells' meshes are about as dense. The other methods are such single points on r²SCAN's lowest structures, scaled to their own volume of MoSi2: PBEsol (390 eV, lengths × 0.9978) and RPBE (390 eV, lengths × 1.0101). Neighbours are an element's atoms up to 1.25 times as far as its nearest. A segregation energy is a form's energy less that of the guest's lowest form in the perfect crystal, so a negative one means that the interface binds it. The perfect crystal's two low forms were also relaxed in r²SCAN in a cell of 432 sites, where that method puts the other one lower. That changes its lowest energy by -0.12 eV in r²SCAN, -0.04 eV in PBEsol and -0.03 eV in RPBE, and the segregation energies count from there. Whether the guest would dissolve or precipitate isn't tested.", "known_errors": "In our tests on 6 cases at interfaces, twice the area moved the lowest segregation energy by 0.04 eV on average (8% of the mean size, and at most 0.11 eV), and the change in the work of separation by 0.07 eV on average (8% of the mean size, and at most 0.18 eV). Harder searches on other potentials found a form over 0.05 eV lower, in the bulk or at the interface, in none of 20 random cases, and on the faces in 4 of 20. None of those tests had a compound wire or SiO2. An added guest in a conducting compound has many forms. In MoSi2 and WSi2 a defect's energy can converge slowly with the cell's size. So a weak binding's sign may differ at a lower coverage. ", "lab_check": "Too few measurements could be compared to pass or fail our segregation energies at interfaces. Against the only one, a loosely measured enthalpy at Al's interface with Al₂O₃, r²SCAN bound the guest too weakly, by 57% of the measured size.", "clean_interface": {"method": "r²SCAN", "surface_cells_of_wire_and_partner": [3, 7], "angle_between_their_shortest_lattice_vectors_deg": 24.7, "wire_strain_percent": 0, "partner_principal_strains_percent": [1.4, -3.1], "wire_thickness_A": 13.6, "partner_thickness_A": 9.4, "wire_atoms_in_a_full_layer": 18, "wire_atoms_added_at_the_interface": 0, "wires_outer_layers": [{"atoms": 18, "spacing_from_the_partners_first_layer_A": 2.33}], "pairs_across_the_interface": {"Mo-Ta": {"shortest_A": 2.72, "within_3.89_A": {"pairs_per_nm2": 18.8, "mean_A": 3.07}}, "Si-Ta": {"shortest_A": 2.63, "within_3.37_A": {"pairs_per_nm2": 26.4, "mean_A": 2.77}}}, "work_of_separation_J_m2": 4.39, "work_of_parting_one_layer_within_the_wire_J_m2": 3.89, "found_by": "learned potentials' searches over translations and the number of the wire's formula units, with the lowest forms relaxed in r²SCAN. The orientation and termination were chosen, and the interface was kept sharp."}, "in_the_perfect_crystal": [{"form": "interstitial", "r²SCAN": {"nearest_site_of_the_clean_cell_A": 1.62, "guest_to_neighbours_A": {"Si": [1.84, 1.84, 1.95], "Mo": [2.03, 2.19]}, "guest_Voronoi_volume_A3": 8.4, "largest_move_of_the_host_A": 0.23, "guest_Bader_charge_e": -2.57}}, {"form": "interstitial", "r²SCAN": {"nearest_site_of_the_clean_cell_A": 1.29, "guest_to_neighbours_A": {"Si": [1.7, 1.7], "Mo": [2.23, 2.23, 2.3, 2.3]}, "guest_Voronoi_volume_A3": 8.8, "largest_move_of_the_host_A": 0.42, "guest_Bader_charge_e": -2.6, "above_the_lowest_eV": 0.05}}], "at_the_interface": [{"form": "interstitial, 1.2 Å from the plane, towards the Ta", "such_places_per_nm2": 3.77, "r²SCAN": {"nearest_site_of_the_clean_cell_A": 1.68, "guest_to_neighbours_A": {"Ta": [2.03, 2.04, 2.16, 2.27, 2.27], "Mo": [2.54]}, "guest_Voronoi_volume_A3": 10.7, "largest_move_of_the_host_A": 0.36, "guest_Bader_charge_e": -1.83, "segregation_energy_eV": -4.91}}, {"form": "interstitial, 1.4 Å from the plane, towards the Ta", "such_places_per_nm2": 1.88, "r²SCAN": {"nearest_site_of_the_clean_cell_A": 1.73, "guest_to_neighbours_A": {"Ta": [2.03, 2.03, 2.12, 2.19, 2.19]}, "guest_Voronoi_volume_A3": 10.8, "largest_move_of_the_host_A": 0.3, "guest_Bader_charge_e": -1.79, "segregation_energy_eV": -4.73}}, {"form": "interstitial, 1.4 Å from the plane, towards the Ta", "such_places_per_nm2": 3.77, "r²SCAN": {"nearest_site_of_the_clean_cell_A": 1.59, "guest_to_neighbours_A": {"Ta": [2.03, 2.04, 2.12, 2.17, 2.19]}, "guest_Voronoi_volume_A3": 10.7, "largest_move_of_the_host_A": 0.45, "guest_Bader_charge_e": -1.8, "segregation_energy_eV": -4.58}}, {"form": "interstitial, 1.2 Å from the plane, towards the Ta", "such_places_per_nm2": 3.77, "r²SCAN": {"nearest_site_of_the_clean_cell_A": 1.41, "guest_to_neighbours_A": {"Ta": [2.03, 2.05, 2.16, 2.24, 2.26], "Mo": [2.55]}, "guest_Voronoi_volume_A3": 10.7, "largest_move_of_the_host_A": 0.63, "guest_Bader_charge_e": -1.84, "segregation_energy_eV": -4.36}}, {"form": "interstitial, 0.4 Å from the plane, towards the Ta", "such_places_per_nm2": 3.77, "r²SCAN": {"nearest_site_of_the_clean_cell_A": 1.77, "guest_to_neighbours_A": {"Si": [1.94], "Ta": [2.08, 2.13, 2.28, 2.34], "Mo": [2.22]}, "guest_Voronoi_volume_A3": 9.9, "largest_move_of_the_host_A": 0.36, "guest_Bader_charge_e": -2.01, "segregation_energy_eV": -3.99}}, {"form": "interstitial, 0.3 Å from the plane, towards the Ta", "such_places_per_nm2": 3.77, "r²SCAN": {"nearest_site_of_the_clean_cell_A": 1.66, "guest_to_neighbours_A": {"Si": [1.93], "Ta": [2.05, 2.2, 2.34, 2.34], "Mo": [2.24]}, "guest_Voronoi_volume_A3": 9.9, "largest_move_of_the_host_A": 0.41, "guest_Bader_charge_e": -2.01, "segregation_energy_eV": -3.88}}], "lowest_form": {"segregation_energy_eV": {"r²SCAN": -4.91, "PBEsol": -4.69, "RPBE": -4.53}, "agreement": "The methods agree on the sign. In r²SCAN, PBEsol and RPBE the interface binds the guest. They span 0.38 eV, or 8% of the largest."}, "cohesion": {"method": "The cell is parted between its two materials by 13 Å of vacuum, with a dipole correction, and relaxed. The change in the work of separation is the guest's energy on the faces less that in its lowest form at the interface (Rice and Wang's measure), so a positive one strengthens it and a negative one embrittles it. This is ideal brittle parting, with no plasticity, and it matters only as far as the guest gathers there. r²SCAN relaxed 3 of the potential's forms on the faces. The two materials stay joined at the cell's second interface.", "lab_check": "This sort missed its lab check, of the sign of a guest's effect on adhesion. With the guest in the lowest form that counted on either face, r²SCAN (in some cases r²SCAN+rVV10) had the right sign in 12 of 13 cases where it lowers a measured adhesion, and in 6 of 11 where it raises one (3 of 11 before we found values on oxides' faces unsound, and stopped counting them). With the guest kept on the wire's face those were 9 of 13 and 9 of 11. Most of the measurements are loose, and a bare face can be far more reactive than a real one.", "with_the_guest_on_the_face_of_the_wire": {"form": "added, 0.9 Å beyond the outermost plane of the face of MoSi2", "r²SCAN": {"guest_to_neighbours_A": {"Si": [1.78, 1.78], "Mo": [2.36, 2.36]}, "largest_move_of_the_host_A": 0.28, "guest_Bader_charge_e": -2.28, "change_in_work_function_eV": 0.31, "segregation_energy_eV": -4.19}, "change_in_work_of_separation_eV_per_guest": {"r²SCAN": 0.72, "PBEsol": 0.91, "RPBE": 0.68}, "at_this_coverage": {"r²SCAN": {"J_m2": 0.11, "percent_of_the_clean_work": 2.5}}, "agreement": "The methods agree on the sign. In r²SCAN, PBEsol and RPBE it raises the work of this parting, which isn't the easiest. They span 0.23 eV, or 25% of the largest."}, "with_the_guest_on_the_face_of_the_other_material": {"form": "added, 0.4 Å beyond the outermost plane of the face of Ta", "r²SCAN": {"guest_to_neighbours_A": {"Ta": [2.05, 2.06, 2.2, 2.2, 2.5]}, "largest_move_of_the_host_A": 0.37, "guest_Bader_charge_e": -1.84, "change_in_work_function_eV": -0.02, "segregation_energy_eV": -5.82}, "change_in_work_of_separation_eV_per_guest": {"r²SCAN": -0.9, "PBEsol": -0.66, "RPBE": -0.83}, "at_this_coverage": {"r²SCAN": {"J_m2": -0.14, "percent_of_the_clean_work": -3.1}}, "agreement": "The methods agree on the sign. In r²SCAN, PBEsol and RPBE it lowers the work of separation of the interface. They span 0.24 eV, or 27% of the largest."}, "notes_on_the_results": {"doubts": ["The clean MoSi2 parts more easily within itself, so this isn't where the joint would break, and its own atoms may also gain by staying on the other face."]}}, "structure": {"about": "The lowest form at the interface, relaxed in r²SCAN, in Å, from the guest outwards. The interface is normal to z.", "cell": [[-4.539, 7.837, 0.0], [-9.013, -7.837, 0.0], [0.0, 0.0, 23.066]], "atoms": "C 0.00 0.00 0.00; Ta 1.84 0.87 -0.10; Ta -1.64 -1.21 -0.14; Ta -1.08 1.87 -0.01; Ta 1.13 -1.96 -0.06; Ta 0.03 -0.16 2.26; Mo -0.28 0.80 -2.40; Si -0.28 -1.83 -2.41; Si 2.02 -0.55 -2.33; Si -2.63 -0.35 -2.40; Ta 0.37 2.64 2.38; Ta -2.56 0.94 2.36; Ta 2.63 -1.28 2.37; Si 1.96 2.20 -2.36; Ta -0.28 -2.98 2.35; Ta 1.83 3.54 0.02; Si -2.52 2.12 -2.31; Ta -4.03 0.04 -0.05; Si -0.28 3.35 -2.26; Ta 2.98 1.51 2.42; Ta -2.87 -1.89 2.38; Ta 4.22 -0.47 0.02; Ta -1.74 -4.00 -0.06; Mo 1.97 -3.07 -2.45; Mo -2.59 -2.99 -2.47; Ta -0.75 4.68 -0.05; Mo 0.84 -1.08 -4.63; Si -1.43 0.24 -4.63; Si -0.32 -4.27 -2.37; Si 0.82 1.53 -4.61; Mo 4.21 0.90 -2.40; Ta 1.47 0.66 4.67; Ta -2.24 3.75 2.32; Ta -1.41 -1.03 4.68; Ta 0.85 -4.93 -0.07; Ta 4.46 2.30 0.04; Si 4.21 -1.75 -2.36; Ta -1.11 1.77 4.70; Ta -4.32 -2.81 -0.03; Ta 1.15 -2.13 4.70; Si -1.43 -2.37 -4.65; Mo -4.86 0.96 -2.46; Si 3.09 0.23 -4.62; Mo -1.43 2.83 -4.62; Si -4.88 -1.57 -2.29; Mo 1.93 4.84 -2.40; Ta 3.28 4.29 2.40; Ta 0.66 5.41 2.38; Si 4.18 3.56 -2.34; Si 0.84 -3.68 -4.64; Ta -5.43 -0.77 2.41; Mo -3.70 -1.04 -4.63; Si 3.09 -2.39 -4.63; Ta 5.57 0.36 2.40; Ta 1.79 3.44 4.68; Si -3.69 1.55 -4.63; Ta -3.16 -4.69 2.41; Ta -3.97 0.08 4.71; Ta 4.06 -0.48 4.68; Mo 3.07 2.86 -4.60; Si 0.82 4.15 -4.60; Ta -0.56 -5.79 2.35; Ta -1.70 -3.84 4.71; Si -2.60 -5.51 -2.30; Ta 2.19 6.21 0.05; Ta -0.81 4.57 4.67; Ta 4.41 2.32 4.69; Ta 0.87 -4.94 4.68; Ta -4.29 -2.73 4.68; Mo -1.43 -4.96 -4.64; Mo -0.30 0.90 -6.88; Si -3.70 -3.66 -4.64; Ta -2.03 -6.74 -0.03; Ta 0.01 -0.12 7.09; Si -0.28 -1.70 -6.89; Mo 5.34 -1.06 -4.61; Si 1.95 -0.41 -6.89; Si 5.33 1.57 -4.61; Si -2.57 -0.41 -6.88; Si 1.96 2.21 -6.88; Si -5.96 0.27 -4.63; Ta 0.37 2.70 7.08; Ta -2.55 0.91 7.11; Ta 2.64 -1.22 7.08; Si -2.55 2.21 -6.88; Ta -0.28 -3.00 7.11; Si -0.32 3.51 -6.88; Ta 2.92 1.51 7.00; Mo 1.97 -3.02 -6.89; Si 3.05 5.49 -4.61; Ta -2.85 -1.97 7.09; Mo -2.56 -3.01 -6.89; Si 1.90 7.47 -2.33; Ta 2.13 6.24 4.69; Mo 4.21 0.90 -6.88; Si -0.30 -4.33 -6.89; Si 4.23 -1.70 -6.88; Ta -2.26 3.80 7.09; Ta -2.02 -6.65 4.68; Mo -4.83 0.90 -6.89; Si -4.81 -1.70 -6.89; Mo 1.94 4.82 -6.88; Si 4.19 3.51 -6.89; Ta 3.26 4.24 7.00; Ta 0.65 5.42 7.00; Ta 5.53 0.32 7.00; Ta -5.48 -0.87 7.08; Ta -3.21 -4.79 7.08; Ta -0.58 -5.89 7.09; Mo 0.84 -1.05 -9.14; Si -2.54 -5.62 -6.89; Si -1.42 0.26 -9.15; Si 0.82 1.55 -9.15; Si 0.88 1.42 9.32; Si -1.39 0.19 9.40; Si -1.44 -2.37 -9.15; Mo 0.87 -1.11 9.48; Si 3.10 0.26 -9.15; Mo -1.43 2.86 -9.14; Si -1.44 -2.28 9.40; Si 3.11 0.22 9.38; Si 0.85 -3.66 -9.15; Mo -3.69 -1.05 -9.14; Si 3.09 -2.37 -9.15; Si -3.70 1.55 -9.15; Mo -1.40 2.81 9.48; Mo 3.08 2.86 -9.15; Si 0.83 4.18 -9.15; Si 0.88 -3.73 9.40; Si 3.15 -2.50 9.32; Mo -3.70 -0.98 9.48; Si -3.71 1.64 9.40; Si 0.84 4.14 9.38; Si 1.92 7.42 -6.88; Mo 3.09 2.87 9.42; Mo -1.42 -4.97 -9.14; Si -3.67 -3.66 -9.15; Si -3.72 -3.51 9.32; Mo 5.35 -1.05 -9.15; Si 5.33 1.55 -9.15; Mo -1.43 -4.90 9.48; Mo 5.36 -1.05 9.42; Si 5.34 1.61 9.38; Si -5.94 0.26 -9.15; Si -5.99 0.41 9.32; Si 3.06 5.47 -9.15; Si 3.07 5.53 9.38; Mo -0.29 0.89 -11.40; Si -0.29 -1.70 -11.40; Si 1.97 -0.42 -11.41; Si -2.55 -0.40 -11.39; Si 1.97 2.20 -11.43; Si -2.56 2.22 -11.40; Si -0.30 3.50 -11.41; Mo 1.98 -3.03 -11.40; Mo -2.56 -2.99 -11.40; Si -0.28 -4.32 -11.39; Mo 4.22 0.91 -11.43; Si 4.24 -1.72 -11.43; Mo -4.83 0.93 -11.40; Si -4.81 -1.68 -11.41; Mo 1.95 4.83 -11.43; Si 4.20 3.54 -11.43; Si -2.54 -5.60 -11.41; Si 1.93 7.46 -11.43"}, "run_times": ["relaxations with the learned potential PET-MAD, which propose the guest's sites, 3 runs (81 to 164 atoms): 134 to 239 s each on 16 vCPUs (AMD EPYC, Intel Xeon).", "r²SCAN relaxation, 20 runs (81 to 165 atoms): 51 to 2,951 s each on 8 vCPUs (AMD EPYC, AMD EPYC 9755, Intel Xeon).", "r²SCAN single point, with a search for lower electronic states, in the DFT code, 5 runs (81 to 82 atoms): 231 to 345 s each on 8 vCPUs (AMD EPYC).", "PBEsol stresses of the perfect crystal, for its lattice, in the DFT code (3 atoms): 20 s on 16 vCPUs (AMD EPYC).", "PBEsol single point, with a search for lower electronic states, in the DFT code, 4 runs (81 to 82 atoms): 136 to 183 s each on 8 vCPUs (AMD EPYC, Intel Xeon).", "RPBE stresses of the perfect crystal, for its lattice, in the DFT code (3 atoms): 19 s on 16 vCPUs (AMD EPYC).", "RPBE single point, with a search for lower electronic states, in the DFT code, 4 runs (81 to 82 atoms): 157 to 194 s each on 8 vCPUs (AMD EPYC, Intel Xeon).", "r²SCAN single point, with a search for lower electronic states, in the DFT code, 2 runs (164 atoms): 55 to 122 s each on one H200.", "r²SCAN single point, with a search for lower electronic states, in the DFT code, 6 runs (165 atoms): 878 to 3,997 s each on 16 vCPUs (AMD EPYC, Intel Xeon).", "PBEsol single point, with a search for lower electronic states, in the DFT code, 6 runs (164 to 165 atoms): 654 to 2,697 s each on 16 vCPUs (AMD EPYC, Intel Xeon).", "RPBE single point, with a search for lower electronic states, in the DFT code, 6 runs (164 to 165 atoms): 513 to 2,642 s each on 16 vCPUs (AMD EPYC, Intel Xeon).", "r²SCAN single point, with a search for lower electronic states, in the DFT code, in which at least one calculation stopped for want of memory, 3 runs: 195 to 335 s each on 16 vCPUs (Intel Xeon, Intel Xeon 6975P-C).", "r²SCAN single point, with a search for lower electronic states, in the DFT code, 3 runs (165 atoms): 1,697 to 4,364 s each on 32 vCPUs (Intel Xeon).", "rev-vdW-DF2 stresses of the perfect crystal, for its lattice, in the DFT code (3 atoms): 36 s on 16 vCPUs (Intel Xeon).", "rev-vdW-DF2 single point, with a search for lower electronic states, in the DFT code, 2 runs (81 to 82 atoms): 119 to 213 s each on 8 vCPUs (AMD EPYC, Intel Xeon).", "r²SCAN relaxation, 2 runs (433 atoms): 17 to 21 s each on one H100.", "r²SCAN single point, with a search for lower electronic states, in the DFT code, 3 runs (432 to 433 atoms): 51 to 92 s each on one H100.", "PBEsol single point, with a search for lower electronic states, in the DFT code, 3 runs (432 to 433 atoms): 25 to 34 s each on one H100.", "RPBE single point, with a search for lower electronic states, in the DFT code, 3 runs (432 to 433 atoms): 22 to 35 s each on one H100.", "rev-vdW-DF2 single point, with a search for lower electronic states, in the DFT code, 3 runs (432 to 433 atoms): 28 to 34 s each on one H100."]}